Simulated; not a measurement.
{"material": "amorphous Zr₀.₈Si₀.₂O₂ on monolayer WS₂", "family": "amorphous insulators on monolayer channels", "design": {"channel": "WS2", "host": "Zr", "guest": "Si", "share": 0.2, "nitrogen": 0}, "what": "one cell of amorphous Zr₀.₈Si₀.₂O₂", "formula": "Zr28O70Si7", "method": "Quenched from the melt with the learned potential PET-MAD, which also gave the vibrations, and relaxed with its cell in r²SCAN (our DFT code). The gap with vibrations is from one snapshot, so its difference from the gap at rest is noisy. A gap is at Γ. It passes over one filled level for every 20 anions, and up to as many empty ones that are spread over fewer than ten atoms. The optical permittivity is from r²SCAN in VASP.", "check_against_measurements": {"summary": "This method failed its check, against 20 barriers for holes by photoemission on MoS₂ and WS₂ of one or more layers. A change of insulator was 1.31 eV off (root mean square), where 0.5 was allowed and predicting no change gives 1.28. The values were 1.0 eV off, and the worst, one each of TiO₂ and ZnO, 2.5 eV. Three changes of channel on silica were 0.95 eV off, against 0.57. Six conduction edges by internal photoemission were from 0.4 eV too low to 1.4 eV too high. These figures are from before hydrogen was tethered to the anions in the melt. The channel's gap, which the barrier for electrons subtracts, is unchecked, as are the density, the permittivity and the bonds.", "properties": {}}, "caveats": ["By our own rule, a cell is partly crystallised if its cations' strongest Bragg peak is over half a perfect crystal's. Glassy ones have 0.15 to 0.4 of it, and some lie between.", "The hybrid's gaps of these glasses can miss those of real films by about 2 eV either way. Silica's is 9.9 eV against a measured 8.9 (Afanas'ev and Stesmans, 2000)."], "quench_ps": 14.4, "partly_crystallised": false, "density_g_cm3": 4.643, "optical_permittivity_zz": 4.001, "gap_ev": {"r2scan": 4.625, "hse06": 5.727, "dielectric_dependent_pbe0": 6.497, "dielectric_dependent_pbe0_with_vibrations": 6.178}, "cations": {"Si": {"anions_around": 4.0, "median_bond_angstrom": 1.632}, "Zr": {"anions_around": 6.357, "median_bond_angstrom": 2.125}}, "largest_force_left_ev_angstrom": 0.031, "structure_from_learned_potential": {"lattice_angstrom": [[11.109, 0.0, 0.0], [0.0, 11.109, 0.0], [0.0, 0.0, 11.109]], "sites_fractional": [["O", 0.3558, 0.3725, 0.6741], ["O", 0.5392, 0.5408, 0.7994], ["O", 0.8071, 0.3903, 0.3818], ["O", 0.2542, 0.1627, 0.6506], ["O", 0.3714, 0.4299, 0.9507], ["O", 0.8787, 0.4383, 0.7219], ["Zr", 0.138, 0.9337, 0.1459], ["Zr", 0.6469, 0.9676, 0.0573], ["Zr", 0.324, 0.8927, 0.3789], ["Zr", 0.2429, 0.2893, 0.8142], ["Zr", 0.5986, 0.9762, 0.6497], ["Si", 0.6775, 0.7419, 0.8378], ["Zr", 0.5654, 0.2296, 0.7998], ["O", 0.3904, 0.6349, 0.6236], ["O", 0.2564, 0.5125, 0.4244], ["O", 0.2373, 0.5068, 0.1497], ["Zr", 0.3412, 0.5918, 0.2704], ["O", 0.2114, 0.1082, 0.0875], ["O", 0.8408, 0.5893, 0.5419], ["Zr", 0.6348, 0.4362, 0.3103], ["O", 0.6143, 0.7958, 0.537], ["O", 0.9924, 0.0442, 0.1361], ["Zr", 0.7511, 0.2483, 0.0462], ["Si", 0.281, 0.4006, 0.0643], ["O", 0.7788, 0.696, 0.7435], ["O", 0.6352, 0.3474, 0.9351], ["O", 0.8814, 0.2671, 0.1687], ["O", 0.8977, 0.2864, 0.9371], ["O", 0.2006, 0.0031, 0.3008], ["O", 0.5703, 0.8141, 0.1253], ["Zr", 0.3718, 0.7696, 0.7253], ["Zr", 0.8724, 0.0629, 0.5479], ["O", 0.4922, 0.1422, 0.6444], ["Zr", 0.9697, 0.5953, 0.696], ["O", 0.3465, 0.2912, 0.1386], ["O", 0.2008, 0.8379, 0.4984], ["O", 0.0501, 0.4238, 0.4375], ["O", 0.3257, 0.7179, 0.8902], ["Zr", 0.4905, 0.4854, 0.6398], ["O", 0.4192, 0.0852, 0.2302], ["O", 0.6642, 0.6556, 0.9573], ["O", 0.3707, 0.0593, 0.4593], ["O", 0.1018, 0.5962, 0.5745], ["Zr", 0.541, 0.5069, 0.9758], ["O", 0.0852, 0.7358, 0.0897], ["O", 0.6915, 0.0363, 0.2317], ["O", 0.6696, 0.0683, 0.5068], ["Si", 0.5585, 0.773, 0.401], ["O", 0.8841, 0.641, 0.1954], ["O", 0.5213, 0.9093, 0.3616], ["Si", 0.1003, 0.8615, 0.6039], ["O", 0.0089, 0.8434, 0.2649], ["O", 0.1163, 0.3567, 0.696], ["Zr", 0.7998, 0.7659, 0.5542], ["O", 0.8993, 0.1146, 0.371], ["O", 0.4649, 0.4805, 0.2953], ["O", 0.5561, 0.7982, 0.7717], ["O", 0.7211, 0.8664, 0.9068], ["O", 0.8809, 0.1174, 0.7333], ["O", 0.0911, 0.6366, 0.3194], ["Zr", 0.9614, 0.2753, 0.7598], ["O", 0.5854, 0.1505, 0.0425], ["O", 0.9781, 0.7768, 0.6215], ["O", 0.4224, 0.7183, 0.3972], ["O", 0.4005, 0.9434, 0.6525], ["O", 0.6368, 0.342, 0.678], ["Zr", 0.1282, 0.7712, 0.9039], ["Zr", 0.2168, 0.3327, 0.5248], ["Zr", 0.8678, 0.9664, 0.2606], ["Zr", 0.0426, 0.2133, 0.0536], ["O", 0.1682, 0.3467, 0.9856], ["O", 0.7992, 0.0761, 0.9931], ["Si", 0.1162, 0.5538, 0.4374], ["Zr", 0.3961, 0.7942, 0.0518], ["O", 0.4449, 0.6212, 0.0952], ["Zr", 0.3974, 0.1238, 0.0483], ["O", 0.656, 0.6921, 0.3272], ["Zr", 0.5662, 0.1004, 0.3459], ["O", 0.1252, 0.2097, 0.43], ["O", 0.3442, 0.2853, 0.4117], ["O", 0.0947, 0.1845, 0.8601], ["Si", 0.0116, 0.7045, 0.2136], ["O", 0.301, 0.8004, 0.2133], ["O", 0.6488, 0.0728, 0.7963], ["Zr", 0.9622, 0.2846, 0.3461], ["O", 0.9978, 0.8936, 0.8889], ["O", 0.0359, 0.991, 0.5866], ["O", 0.6118, 0.263, 0.2879], ["O", 0.4658, 0.9592, 0.9937], ["O", 0.8911, 0.2577, 0.562], ["O", 0.054, 0.6203, 0.8467], ["Zr", 0.7123, 0.6895, 0.1475], ["O", 0.6665, 0.4989, 0.1377], ["O", 0.3943, 0.1957, 0.8735], ["O", 0.1833, 0.8294, 0.7254], ["Zr", 0.8521, 0.9794, 0.8447], ["Zr", 0.2547, 0.1868, 0.2898], ["Si", 0.3645, 0.0831, 0.6043], ["O", 0.7816, 0.9246, 0.6652], ["O", 0.1032, 0.2779, 0.216], ["O", 0.7937, 0.8559, 0.1335], ["O", 0.6124, 0.4813, 0.496], ["O", 0.2374, 0.8912, 0.002], ["O", 0.8396, 0.8953, 0.4324], ["Zr", 0.7768, 0.412, 0.5634]]}, "structure_after_r2scan": {"lattice_angstrom": [[11.082, 0.056, 0.171], [0.056, 11.559, 0.072], [0.171, 0.072, 10.812]], "sites_fractional": [["O", 0.3418, 0.3686, 0.6737], ["O", 0.549, 0.5304, 0.8035], ["O", 0.8017, 0.3895, 0.3797], ["O", 0.2536, 0.1249, 0.6937], ["O", 0.3935, 0.4314, 0.9821], ["O", 0.8777, 0.4375, 0.7217], ["Zr", 0.1476, 0.9399, 0.1331], ["Zr", 0.645, 0.9664, 0.0505], ["Zr", 0.3265, 0.9058, 0.3705], ["Zr", 0.2352, 0.2624, 0.8088], ["Zr", 0.6018, 0.9787, 0.647], ["Si", 0.6767, 0.7447, 0.8424], ["Zr", 0.5739, 0.2194, 0.8171], ["O", 0.4016, 0.6221, 0.6218], ["O", 0.2502, 0.5262, 0.4239], ["O", 0.2394, 0.4951, 0.1644], ["Zr", 0.3454, 0.5989, 0.2627], ["O", 0.2165, 0.1024, 0.0678], ["O", 0.8265, 0.5901, 0.539], ["Zr", 0.6314, 0.4294, 0.3094], ["O", 0.6078, 0.8052, 0.5488], ["O", 0.998, 0.0465, 0.1256], ["Zr", 0.7471, 0.235, 0.0611], ["Si", 0.285, 0.3917, 0.0768], ["O", 0.7755, 0.7028, 0.7379], ["O", 0.6421, 0.3451, 0.9534], ["O", 0.8843, 0.2612, 0.1763], ["O", 0.8881, 0.2808, 0.9413], ["O", 0.2, 0.0106, 0.2954], ["O", 0.5693, 0.8169, 0.1204], ["Zr", 0.3754, 0.7605, 0.7127], ["Zr", 0.8777, 0.0572, 0.5441], ["O", 0.4893, 0.1315, 0.6527], ["Zr", 0.9481, 0.5992, 0.7006], ["O", 0.3408, 0.2805, 0.154], ["O", 0.2005, 0.833, 0.4803], ["O", 0.0469, 0.4328, 0.4131], ["O", 0.3195, 0.7119, 0.8799], ["Zr", 0.487, 0.4718, 0.6499], ["O", 0.4245, 0.0884, 0.2405], ["O", 0.673, 0.6566, 0.9613], ["O", 0.3483, 0.0664, 0.4675], ["O", 0.0872, 0.5739, 0.5799], ["Zr", 0.5538, 0.5051, 0.985], ["O", 0.1017, 0.7301, 0.0862], ["O", 0.6965, 0.0515, 0.2199], ["O", 0.6742, 0.0744, 0.503], ["Si", 0.5589, 0.7902, 0.4064], ["O", 0.8874, 0.657, 0.1893], ["O", 0.5254, 0.9249, 0.3712], ["Si", 0.0981, 0.8508, 0.5907], ["O", 0.0116, 0.8514, 0.2494], ["O", 0.1119, 0.3376, 0.6921], ["Zr", 0.7959, 0.7657, 0.5393], ["O", 0.9104, 0.1117, 0.368], ["O", 0.464, 0.4878, 0.2968], ["O", 0.5457, 0.7891, 0.7929], ["O", 0.7234, 0.8654, 0.9042], ["O", 0.8852, 0.1146, 0.7283], ["O", 0.0831, 0.6524, 0.3249], ["Zr", 0.9521, 0.2728, 0.7585], ["O", 0.5857, 0.1456, 0.0228], ["O", 0.9772, 0.7669, 0.5992], ["O", 0.4272, 0.7344, 0.3877], ["O", 0.408, 0.9333, 0.6446], ["O", 0.6353, 0.3323, 0.6868], ["Zr", 0.127, 0.7653, 0.8966], ["Zr", 0.2136, 0.3618, 0.5224], ["Zr", 0.8725, 0.9726, 0.2508], ["Zr", 0.0413, 0.2124, 0.0565], ["O", 0.181, 0.3382, 0.9876], ["O", 0.8015, 0.07, 0.991], ["Si", 0.1059, 0.5582, 0.4325], ["Zr", 0.397, 0.7993, 0.0349], ["O", 0.4411, 0.6337, 0.0954], ["Zr", 0.3964, 0.1268, 0.0538], ["O", 0.6714, 0.7201, 0.3424], ["Zr", 0.5752, 0.1083, 0.3421], ["O", 0.1249, 0.2263, 0.4515], ["O", 0.3446, 0.2939, 0.4204], ["O", 0.0797, 0.1826, 0.8658], ["Si", 0.0155, 0.7148, 0.2086], ["O", 0.3035, 0.822, 0.2015], ["O", 0.6523, 0.0639, 0.7974], ["Zr", 0.961, 0.2839, 0.3543], ["O", 0.9985, 0.8884, 0.8861], ["O", 0.0358, 0.9778, 0.5829], ["O", 0.6191, 0.265, 0.2603], ["O", 0.4611, 0.9661, 0.9991], ["O", 0.8861, 0.2613, 0.5585], ["O", 0.034, 0.628, 0.8492], ["Zr", 0.7149, 0.7001, 0.1517], ["O", 0.6683, 0.519, 0.1519], ["O", 0.4007, 0.211, 0.8823], ["O", 0.1823, 0.8144, 0.7103], ["Zr", 0.8571, 0.9775, 0.841], ["Zr", 0.2548, 0.1866, 0.312], ["Si", 0.3628, 0.0704, 0.6166], ["O", 0.7849, 0.9236, 0.6589], ["O", 0.1058, 0.261, 0.2237], ["O", 0.789, 0.8642, 0.1361], ["O", 0.6059, 0.4685, 0.499], ["O", 0.2385, 0.8892, 0.9807], ["O", 0.8395, 0.9009, 0.4245], ["Zr", 0.7736, 0.4127, 0.5655]]}, "run_times": ["r²SCAN and HSE06 on the channel in our DFT code, 2 runs (3 to 12 atoms): 22 to 28 s each on 16 vCPUs (AMD EPYC, Intel Xeon).", "melt, quench and vibrations of the glass with PET-MAD, 6 runs (105 atoms): 1,976 to 2,163 s each on 4 vCPUs (AMD EPYC).", "r²SCAN relaxation of the glass in our DFT code, 6 runs (105 atoms): 172 to 545 s each on 16 vCPUs (AMD EPYC, Intel Xeon).", "levels of the glass in our DFT code, once with HSE06 and twice with dielectric-dependent PBE0, 6 runs (105 atoms): 219 to 463 s each on 16 vCPUs (AMD EPYC, Intel Xeon).", "melt and quench of the film with PET-MAD, 16 runs (132 atoms): 818 to 2,270 s each on 4 vCPUs (AMD EPYC, Intel Xeon).", "relaxation of the sheet on the film with PET-MAD and D3, 16 runs (168 atoms): 542 to 811 s each on 4 vCPUs (AMD EPYC).", "r²SCAN+rVV10 relaxation of the stack in our DFT code, 16 runs (168 atoms): 67 to 172 s each on 16 vCPUs (AMD EPYC, Intel Xeon)."]}